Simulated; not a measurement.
{"formula": "Au8In", "space_group": "I4/mmm", "property": "Mössbauer parameters", "of": {"nucleus": "197Au"}, "method": {"name": "r²SCAN", "program": "dft", "known_error": "Those of linear gold(I) were 11 to 38% too small, and those of square-planar gold(III) up to 1.9 mm/s off, most of all where the measured one is near zero."}, "notes": ["Spin–orbit coupling is left out, which can move the gradients at and beside Au and In. In our tests it moved some heavy elements' by next to nothing, and Bi's in Bi₂Se₃ by over half."], "caution": "Some of these results are doubtful; see the notes after them.", "structure": {"cell": {"a": 8.738, "c": 4.22}, "sites": [["Au", "8h", 0.3334, 0.3334, 0], ["Au", "8i", 0.3335, 0, 0], ["In", "2a", 0, 0, 0]], "relaxed_in": "r²SCAN", "starting_structure": "a calculated one from the Alexandria database"}, "values": {"sites": {"Au1": {"isomer_shift_mm_per_s": null, "quadrupole_splitting_mm_per_s": -0.57, "Vzz_1e21_V_per_m2": -5.38, "asymmetry": 0.02, "Vzz_axis": "at right angles to c"}, "Au2": {"isomer_shift_mm_per_s": null, "quadrupole_splitting_mm_per_s": 0.56, "Vzz_1e21_V_per_m2": 5.23, "asymmetry": 0.18, "Vzz_axis": "at right angles to c (along its bonds to Au and In)"}}}, "ground_state": {"method": "r²SCAN", "program": "dft", "energy_above_hull_meV_per_atom": 3, "magnetic_order": "none"}, "notes_on_the_results": {"notes": ["The parameters are for atoms at rest. Velocities are for the γ ray of 77.3 keV. The splitting has the sign of eQVzz, for the ground level's tabulated quadrupole moment Q of +547 mb (Stone, IAEA, INDC(NDS)-0833, 2021). A site's number counts its element's sites in the structure's order.", "At Au1 the isomer shift comes out as −0.41 mm/s.", "At Au1, a coarser mesh of k-points changes the quadrupole splitting by 0.04 mm/s.", "At Au2 the isomer shift comes out as −0.67 mm/s.", "By Löwdin's projections in the DFT code, Au1's d orbitals hold 9.75 electrons, and dxy + dx²−y² − (dxz + dyz)/2 − dz² is −0.02, with z along the axis of Vzz; Au2's d orbitals hold 9.76 electrons, and dxy + dx²−y² − (dxz + dyz)/2 − dz² is +0.02, with z along the axis of Vzz. These counts move charge from anions to cations, so they compare only between sites with like neighbours, and to about 0.03 electron. A positive imbalance makes Vzz more positive, but uneven p orbitals, which aren't counted, often outweigh it.", "The isomer shift is against a source in Pt, from the density at the nucleus by a straight line that is fitted to the measured shifts of 12 sites. It misses those by nearly a fifth of their range, so the shift isn't given as a value.", "The remaining notes are on the crystal's structure and ground state.", "The crystal's relaxation began in space group C2/m with 9 atoms in the primitive cell, and ended within 0.03 Å of the higher symmetry of space group I4/mmm."]}, "run_times": {"this_property": ["r²SCAN single point with electric field gradients (9 atoms, 2,400 k-points): 46 s on 16 vCPUs (Intel Xeon).", "r²SCAN single point with electric field gradients on a coarser k-mesh as a check (9 atoms, 1,215 k-points): 2.1 min on 4 vCPUs (Intel Xeon).", "r²SCAN single point (9 atoms, 600 k-points): 17 s on 16 vCPUs (AMD EPYC).", "Together these used 25 vCPU-minutes."]}}